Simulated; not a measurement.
{"material": "amorphous HfSiO₄", "defect": "Ge in place of Si", "method": "These results are calculated by density functional theory, in the hybrid HSE06 unless a key names another functional. The film is modelled by 6 periodic cells, with no surface, which were chosen from 8 for a low energy, a wide gap and few dangling bonds. First the learned potential PET-MAD-S 1.6 quenched them from the melt at about 70 K/ps, with springs to keep hot anions from pairing. r²SCAN then aged each by keeping whichever of over 100 local disturbances lowered it, and r²SCAN+rVV10 relaxed it to zero stress. Plain r²SCAN then relaxed its atoms once more. Each site is a random Si atom of a cell. The film only relaxes about the defect, and isn't melted or annealed with it, so an impurity that was there during growth may be bonded otherwise. Our plane-wave PAW DFT code relaxed each charge at fixed volume and spin, first in r²SCAN (500 eV) from distorted starts and from the neighbouring charges' structures, and then in HSE06 (450 eV) from the best of those, at Γ. Spin–orbit coupling and zero-point motion are left out. Charged cells have Kumagai and Oba's correction, and vertical levels that of Gake et al., both in our own code, with the film's dielectric constants from perturbation theory in r²SCAN, at Γ in one to three of its cells.", "known_error": "In our tests, mostly on vacancies, H and main-group guests in oxides and nitrides, a site's thermodynamic level in HSE06 moved by 0.05 eV in VASP at the same structures (root mean square), by 0.2 in a cell four times as large, and by 0.2 with 60% more starts, which moved a mean of six sites by 0.1. Most hardly moved, and a few by 1 eV or more. Those starts moved HSE06's vertical levels by 0.4 eV, and formation energies in both HSE06 and r²SCAN by 0.2, apart from two sites in Si₃N₄. Where we compared them, HSE06's gaps of such cells lay from about 1.5 eV under measured ones (SiO₂ and AlN) to about 1 over (Nb₂O₅), so whether a level near an edge is in a real film's gap isn't settled.", "check_against_measurements": "In HSE06, eleven vertical levels in amorphous oxides were 0.9 eV from measured absorption, photoemission and detrapping energies (root mean square), which misses our bar of 0.6, though an absorption also has the attraction that these leave out. The error in a change was 1.2 eV, against 2.1 for predicting none. HSE06's thermodynamic levels in two silicate glasses failed against redox potentials in melts: under 80% of pairs were in order, and changes were worse than predicting none. A melt compensates each charge and these cells don't, and the errors follow the defect's charge, by about 1 eV for each unit.", "definitions": "A level is the Fermi level at which two relaxed charges are equal in energy, whatever barrier lies between them. A vertical level keeps the atoms of its first charge, and has no attraction between electron and hole. Each method's edges are its own highest filled and lowest empty levels of the same cell with nothing added. They can be tail states, and they and the film's own traps can lie on the miscoordinated atoms that a fast quench leaves. U is the level at which a charge gains an electron less that at which it loses one. It is given only at sites where every carrier is on or beside the defect, and the spin on the Ge changes in both steps with no bond between anions made or broken, so its mean needn't be the difference of the mean levels. A carrier counts as spread if under about half of it lies in a sphere of 15 atoms' volume. So small a cell can't hold a shallow, hydrogen-like state. A state with no unpaired electron is spin-restricted. Each method has its own state of each charge, which is the lowest that it found, except that one with a spread carrier has to be 0.7 eV lower to count, and one with a carrier trapped elsewhere 0.5 eV. Charges that weren't tried can be lower, as the film itself can trap further carriers. A bond is any contact within 0.45 Å of the covalent radii's sum that no third atom bridges at over 80°. Formation energies have the Fermi level at the method's own valence edge, and exchange atoms with Ge and Si. They leave out what the glass itself gained, where undoing the defect shows a gain. If the Ge held all the change, its formal valence would be the charge plus 4. An atom's spin or share is that in its Voronoi cell.", "charges_tried": ["+1", "0", "−1", "−2"], "site": "2 of 6", "place_angstrom": [7.13, 9.71, 6.02], "bonds_of_the_Si_that_was_there_in_r2scan": "O at 1.59, O at 1.61, O at 1.64, O at 1.65 Å", "the_host_cells_atoms_by_number_of_bonds_in_r2scan": {"Hf": {"5": 3, "6": 8, "7": 5, "8": 2}, "O": {"2": 35, "3": 32, "4": 5}, "Si": {"4": 18}}, "structure_before_relaxing_made_from_the_r2scan_host": {"lattice_angstrom": [[11.216, -0.168, -0.146], [-0.168, 11.274, -0.493], [-0.139, -0.49, 11.715]], "positions_angstrom": {"Hf1": [1.93, 1.25, 8.39], "Hf2": [2.91, 9.06, 1.54], "Hf3": [10.09, 8.39, 4.92], "Hf4": [0.16, 4.84, 1.02], "Hf5": [9.53, 5.81, 10.0], "Hf6": [2.87, 10.13, 9.76], "Hf7": [6.29, 4.38, 2.33], "Hf8": [3.73, 6.86, 9.02], "Hf9": [10.75, 9.46, 1.72], "Hf10": [5.75, 0.67, 1.84], "Hf11": [1.45, 8.65, 7.02], "Hf12": [9.83, 2.53, 3.53], "Hf13": [9.43, 9.12, 8.58], "Hf14": [6.83, 5.53, 8.17], "Hf15": [1.08, 7.36, 10.75], "Hf16": [6.08, 7.21, 0.32], "Hf17": [0.97, 0.13, 5.03], "Hf18": [6.47, 8.53, 9.3], "O19": [9.74, 5.62, 2.14], "O20": [7.27, 0.01, 6.18], "O21": [1.06, 9.47, 5.3], "O22": [1.35, 10.7, 2.19], "O23": [5.61, 6.73, 10.04], "O24": [9.31, 8.12, 2.23], "O25": [11.22, 6.27, -0.28], "O26": [7.49, 9.39, 7.6], "O27": [4.58, 8.04, 1.12], "O28": [2.6, 1.83, 1.89], "O29": [9.45, 2.21, 8.17], "O30": [4.78, 4.81, 3.42], "O31": [7.71, 4.03, 3.76], "O32": [6.89, 4.81, 6.34], "O33": [3.09, 2.79, 7.92], "O34": [0.94, 1.02, 6.74], "O35": [7.64, 3.45, 0.33], "O36": [2.51, 5.75, 4.5], "O37": [10.19, -0.3, 8.95], "O38": [7.93, 9.89, 9.94], "O39": [8.47, 1.25, 4.09], "O40": [7.17, 4.47, 9.86], "O41": [9.7, 3.88, 11.03], "O42": [3.83, 0.64, 9.33], "O43": [7.16, 6.43, 2.04], "O44": [5.62, 9.14, 5.75], "O45": [0.48, 1.97, 9.48], "O46": [6.55, 2.37, 5.43], "O47": [9.89, 2.95, 1.48], "O48": [4.76, 4.96, 8.35], "O49": [11.25, 4.01, 7.08], "O50": [0.69, 6.78, 6.68], "O51": [2.0, 0.77, -0.49], "O52": [8.05, 7.11, 8.97], "O53": [5.71, 2.35, 10.27], "O54": [11.26, 1.35, 3.76], "O55": [1.95, -0.84, 8.53], "O56": [7.51, 0.28, 1.08], "O57": [3.42, 7.96, 6.87], "O58": [9.55, 10.2, 0.39], "O59": [0.28, 7.05, 3.86], "O60": [8.51, 6.8, -0.02], "O61": [8.97, 4.82, 8.13], "O62": [2.76, 0.8, 4.42], "O63": [4.92, 6.66, 5.15], "O64": [4.0, 4.26, 5.93], "O65": [10.4, 7.92, 9.88], "O66": [4.52, 8.95, 9.31], "O67": [2.79, 6.28, 10.58], "O68": [2.41, 8.95, 11.32], "O69": [0.91, 8.43, 1.08], "O70": [9.02, 3.35, 5.86], "O71": [3.8, 10.9, 1.83], "O72": [0.2, 5.91, 9.16], "O73": [5.77, 7.29, 7.58], "O74": [6.1, 0.27, 3.76], "O75": [1.98, 8.13, 9.0], "O76": [10.45, 9.96, 3.64], "O77": [1.57, 5.7, 2.08], "O78": [9.32, 1.36, 10.7], "O79": [4.89, 0.57, -0.14], "O80": [2.42, 5.34, 7.86], "O81": [9.3, 6.49, 4.73], "O82": [10.82, 4.25, 3.93], "O83": [3.54, 2.85, -0.38], "O84": [6.97, 9.04, -0.13], "O85": [8.25, 8.99, 5.14], "O86": [5.72, 2.57, 1.97], "O87": [-0.79, 8.85, 7.06], "O88": [5.74, 5.06, 0.31], "O89": [2.63, 7.98, 3.17], "O90": [1.11, 3.29, 0.37], "Si91": [7.08, 0.92, 4.85], "Si92": [2.23, 2.15, 0.32], "Si93": [10.29, 5.73, 3.76], "Si94": [9.19, 3.06, 0.0], "Si95": [7.47, 3.69, 5.36], "Si96": [4.91, 7.8, 6.26], "Si97": [8.21, -0.95, 0.35], "Si98": [8.7, 6.79, 1.59], "Si99": [3.6, 4.21, 7.48], "Si100": [6.42, 3.61, 10.97], "Si101": [4.05, 5.35, 4.75], "Si102": [10.17, 1.27, 9.29], "Si103": [1.81, 6.64, 3.36], "Si104": [4.61, 1.87, -1.09], "Si105": [2.7, 0.56, 2.85], "Si106": [0.77, 5.55, 7.69], "Si107": [9.69, 3.58, 7.34], "Ge108": [7.13, 9.71, 6.02]}}, "gap_in_hse06_ev": 6.01, "gap_in_r2scan_ev": 4.84, "levels": [{"charges": "+1/0", "above_valence_edge_in_hse06_ev": 0.15, "below_conduction_edge_in_hse06_ev": 5.86, "above_valence_edge_in_r2scan_ev": 0.01, "notes_on_hse06": ["Here the spin changes on the atoms beside the Ge, and hardly on the Ge itself."]}, {"charges": "0/−1", "above_valence_edge_in_hse06_ev": 5.43, "below_conduction_edge_in_hse06_ev": 0.58, "above_valence_edge_in_r2scan_ev": 4.47}, {"charges": "−1/−2", "above_valence_edge_in_hse06_ev": 3.76, "below_conduction_edge_in_hse06_ev": 2.25, "above_valence_edge_in_r2scan_ev": 2.89}, {"charges": "0/−2", "above_valence_edge_in_hse06_ev": 4.6, "below_conduction_edge_in_hse06_ev": 1.41, "above_valence_edge_in_r2scan_ev": 3.68}], "vertical_levels": [{"from_charge": "+1", "to_charge": "0", "above_valence_edge_in_hse06_ev": 1.82, "below_conduction_edge_in_hse06_ev": 4.19}, {"from_charge": "−1", "to_charge": "0", "above_valence_edge_in_hse06_ev": 2.59, "below_conduction_edge_in_hse06_ev": 3.42}, {"from_charge": "−1", "to_charge": "−2", "above_valence_edge_in_hse06_ev": 6.28, "below_conduction_edge_in_hse06_ev": -0.27, "notes_on_hse06": ["Here it lies within the conduction band."]}, {"from_charge": "−2", "to_charge": "−1", "above_valence_edge_in_hse06_ev": 1.63, "below_conduction_edge_in_hse06_ev": 4.38}], "u_by_charge_in_hse06_ev": {"−1": -1.68}, "states_in_hse06": [{"charge": "+1", "unpaired_electrons": 1, "carriers": "on or beside the defect", "lowest_of_the_charges_tried_at_fermi_levels": "below 0.15 eV", "formation_energy_in_r2scan_ev": 3.84, "correction_included_in_hse06_ev": 0.23, "bonds_of_the_added_Ge": "O at 1.70, O at 1.73, O at 1.73, O at 1.81 Å", "atoms_with_most_spin": [{"atom": "O85", "spin": 0.83, "from_the_added_atom_angstrom": 1.8, "bonds": "Ge at 1.81, Hf at 2.18 Å"}, {"atom": "O76", "spin": 0.1, "from_the_added_atom_angstrom": 3.9, "bonds": "Hf at 2.04, Hf at 2.06, Hf at 2.24 Å"}], "other_minima": [{"uncorrected_energy_over_this_in_hse06_ev": -0.48, "unpaired_electrons": 1, "carriers": "some trapped elsewhere in the film"}], "unpaired_electrons_tried_in_either_method": [1], "starts": {"HSE06": 3, "r²SCAN": 11}, "largest_force_ev_per_angstrom": 0.038, "relaxed_positions_of_atoms_that_moved_over_0.15_angstrom": {"Hf3": [10.45, 8.25, 5.04], "Hf11": [1.6, 8.72, 7.09], "O20": [7.52, 0.06, 6.05], "O28": [2.47, 1.77, 1.82], "O39": [8.39, 1.31, 3.86], "O45": [0.44, 2.13, 9.46], "O51": [2.02, 0.91, -0.71], "O76": [10.45, 9.85, 3.78], "O85": [8.37, 8.87, 4.9], "O87": [-0.7, 8.97, 7.1]}}, {"charge": "0", "unpaired_electrons": 0, "lowest_of_the_charges_tried_at_fermi_levels": "above 0.15 eV and below 4.60 eV", "formation_energy_in_r2scan_ev": 3.85, "bonds_of_the_added_Ge": "O at 1.70, O at 1.72, O at 1.75, O at 1.76 Å", "unpaired_electrons_tried_in_either_method": [0], "starts": {"HSE06": 2, "r²SCAN": 11}, "largest_force_ev_per_angstrom": 0.027, "relaxed_positions_of_atoms_that_moved_over_0.15_angstrom": {"O20": [7.25, 0.16, 6.2], "O44": [5.46, 9.18, 5.73]}}, {"charge": "−1", "unpaired_electrons": 1, "carriers": "on or beside the defect", "formation_energy_in_r2scan_ev": 8.32, "correction_included_in_hse06_ev": 0.12, "bonds_of_the_added_Ge": "O at 1.77, O at 1.85, O at 1.91, O at 1.92 Å", "atoms_with_most_spin": [{"atom": "Ge108", "spin": 0.51}, {"atom": "O44", "spin": 0.18, "from_the_added_atom_angstrom": 1.9, "bonds": "Si at 1.59, Ge at 1.91 Å"}, {"atom": "O85", "spin": 0.14, "from_the_added_atom_angstrom": 1.9, "bonds": "Ge at 1.92, Hf at 1.99, Hf at 2.14 Å"}], "other_minima": [{"uncorrected_energy_over_this_in_hse06_ev": 0.75, "unpaired_electrons": 1}], "unpaired_electrons_tried_in_either_method": [1], "starts": {"HSE06": 2, "r²SCAN": 13}, "largest_force_ev_per_angstrom": 0.02, "relaxed_positions_of_atoms_that_moved_over_0.15_angstrom": {"Hf1": [1.97, 1.26, 8.54], "Hf3": [10.54, 8.19, 5.31], "Hf6": [3.04, 10.17, 9.82], "Hf9": [10.7, 9.38, 1.91], "Hf11": [1.77, 8.75, 7.11], "Hf13": [9.35, 9.18, 8.31], "Hf15": [0.97, 7.53, 10.74], "O20": [7.57, -0.12, 6.0], "O21": [1.33, 9.42, 5.32], "O22": [1.33, 10.64, 2.34], "O26": [7.22, 9.56, 7.78], "O28": [2.36, 1.75, 1.8], "O32": [6.82, 4.65, 6.35], "O34": [1.07, 0.93, 6.84], "O37": [10.03, -0.22, 8.79], "O38": [8.11, 9.75, 10.01], "O39": [8.42, 1.29, 3.86], "O42": [3.96, 0.74, 9.37], "O44": [5.23, 9.23, 5.91], "O46": [6.58, 2.22, 5.39], "O50": [0.69, 6.85, 6.53], "O51": [2.03, 0.97, -0.77], "O53": [5.84, 2.3, 10.4], "O54": [11.18, 1.25, 3.88], "O55": [2.32, -0.79, 8.5], "O57": [3.47, 7.6, 7.06], "O58": [9.58, 10.27, 0.59], "O67": [2.65, 6.36, 10.68], "O68": [2.27, 9.15, 11.36], "O72": [0.13, 6.02, 9.05], "O74": [6.14, 0.11, 3.73], "O76": [10.49, 9.73, 3.91], "O83": [3.67, 2.87, -0.24], "O85": [8.91, 8.82, 6.25], "O87": [-0.19, 8.94, 7.43], "O90": [1.2, 3.42, 0.2], "Si91": [7.16, 0.81, 4.76], "Ge108": [7.13, 9.46, 5.93]}}, {"charge": "−2", "unpaired_electrons": 0, "carriers": "on or beside the defect", "lowest_of_the_charges_tried_at_fermi_levels": "above 4.60 eV", "formation_energy_in_r2scan_ev": 11.21, "correction_included_in_hse06_ev": 0.55, "bonds_of_the_added_Ge": "O at 1.82, O at 1.89, O at 1.89 Å", "unpaired_electrons_tried_in_either_method": [0, 2], "starts": {"HSE06": 2, "r²SCAN": 33}, "largest_force_ev_per_angstrom": 0.037, "relaxed_positions_of_atoms_that_moved_over_0.15_angstrom": {"Hf3": [10.6, 8.18, 5.37], "Hf6": [3.02, 10.15, 9.8], "Hf8": [3.72, 6.79, 9.23], "Hf9": [10.7, 9.37, 1.93], "Hf11": [2.05, 8.71, 7.02], "Hf13": [9.41, 9.19, 8.28], "Hf15": [0.94, 7.53, 10.71], "O20": [7.64, -0.25, 5.93], "O21": [1.3, 9.38, 5.3], "O22": [1.33, 10.63, 2.33], "O26": [7.25, 9.59, 7.82], "O28": [2.36, 1.75, 1.81], "O32": [6.77, 4.61, 6.37], "O34": [1.06, 0.92, 6.81], "O37": [10.06, -0.21, 8.78], "O38": [8.15, 9.74, 10.02], "O39": [8.42, 1.28, 3.85], "O42": [3.96, 0.71, 9.38], "O44": [4.02, 9.21, 6.28], "O46": [6.6, 2.14, 5.43], "O49": [11.13, 4.11, 6.98], "O50": [0.77, 6.82, 6.55], "O51": [2.02, 0.95, -0.75], "O53": [5.82, 2.31, 10.4], "O54": [11.19, 1.22, 3.87], "O55": [2.26, -0.8, 8.53], "O57": [3.42, 7.1, 7.19], "O58": [9.58, 10.29, 0.63], "O66": [4.55, 8.86, 9.47], "O67": [2.58, 6.34, 10.73], "O68": [2.22, 9.15, 11.34], "O72": [0.08, 6.03, 9.04], "O74": [6.15, 0.09, 3.72], "O76": [10.49, 9.72, 3.91], "O80": [2.23, 5.12, 8.03], "O81": [9.44, 6.5, 4.8], "O83": [3.65, 2.87, -0.25], "O85": [8.89, 8.78, 6.24], "O87": [-0.12, 8.95, 7.4], "O90": [1.18, 3.41, 0.21], "Si91": [7.19, 0.74, 4.76], "Si95": [7.4, 3.54, 5.36], "Si96": [4.73, 7.78, 6.42], "Ge108": [7.1, 9.32, 5.95]}}]}